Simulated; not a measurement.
{"property": "capture of carriers at a defect's level", "host": "wurtzite GaN", "formula": "GaN", "space_group": "P6_3mc", "defect": "Ca on a site of Ga", "symbol": "Ca_Ga", "level": "(0/-1)", "series": ["Capture at the levels of Ca_Ga in wurtzite GaN", "Capture at the (0/-1) level of Ca_Ga in wurtzite GaN, alone and with a neighbouring defect", "Capture at the (0/-1) level of defects on a site of Ga in wurtzite GaN", "Capture at the (0/-1) level of Ca on a cation's site, in several hosts"], "method": "Every value is calculated by DFT, and not measured, in our plane-wave PAW DFT code. Each is under its method's name: the screened hybrid HSE06; DD-r²SCAN, which is r²SCAN with a share of 1/ε∞ = 0.184 of unscreened exact exchange; the middle-range hybrid HISS; or plain r²SCAN, whose gap is too narrow. The cell has 156 sites, on r²SCAN's lattice, with one mean-value k-point and smooth cutoffs centred on 480 eV (HSE06 and HISS) and 510 eV (DD-r²SCAN and r²SCAN). Each charge's start came from a search of many sites, shapes and spins in r²SCAN and HSE06, on an earlier build. HSE06 relaxed those starts. To find two states that a downhill path joins, one charge's structure is then given the other charge and relaxed. Each method relaxed both states at those spins, and followed each along the line through the minima, with closed shells kept unpolarised. Lower electronic states were searched for at both minima's structures, and not at the other points. The points take a looser SCF tolerance than the default, which moved a test's energy by under 0.2 meV. Where the carrier leaves its orbital on the defect, the difference of the two curves is extended as a straight line. Levels have Kumagai and Oba's correction (Phys. Rev. B 89, 195205), and count from that method's own band edges. The ions beyond the cell are added, as a second vibration that a point charge displaces, to the relaxation energies, Huang–Rhys factors, light, barriers and cross-sections. Cross-sections follow Alkauskas, Yan and Van de Walle (Phys. Rev. B 90, 075202), on each method's anharmonic curves. All take HSE06's electron–phonon coupling with the bands within 26 meV of the edge, uncorrected for the cell's charge, and a point charge's Sommerfeld factor at HSE06's harmonic mean mass. That analysis is by our own code. There is no spin–orbit coupling, dispersion term, vibrational entropy or narrowing of the gap by vibrations.", "lab_check": {"result": "This kind missed most of the marks that were set before it was compared with measurements. Only its levels passed. The figures are HSE06's, mostly for Si, Ge and GaN, and no gate oxide or silicon nitride was checked.", "levels": "Passed in HSE06 and DD-r²SCAN, and missed in the other two. 55 of 57 were found, and missed by 0.13 eV on average (10% of the gap), and by up to 0.67. DD-r²SCAN's missed by 0.13, HISS's by 0.18 and r²SCAN's by 0.28. Differences within a host missed by 0.14 eV, which is 90% of their mean size, though those over 0.2 eV had the right sign in 93% of pairs. The only three in oxides (Ga₂O₃ and ZnO) were all about 0.4 eV too shallow (34 to 71% of their depth). HSE06's gaps of GaN and AlN are 8% too narrow, and the other hybrids' 5 to 16% too wide. Oxides' gaps may be further off.", "relaxation_energies": "Missed. 20 were too large by 0.17 eV on average (53% of the measured mean), as an offset and not a factor, and the other hybrids' were larger still. In GaN about 0.07 eV of that comes from how the measured ones are defined. Changes within a host were good to 28%, and those over 0.1 eV had the right sign in 96% of pairs. Ten phonon energies were 37% too low, largely as they leave out the ions beyond the cell.", "light": "Missed. All 16 energies were too low, by 0.45 eV on average (17%; DD-r²SCAN's missed by 12% and HISS's by 11%) and by up to 1.3 in ZnO, though changes over 0.2 eV within a host all had the right sign. Ten widths in GaN were within 11% on average, but their order was unreliable.", "cross_sections": "Missed badly. 30 of 44 got a value. The 16 that release under three times their relaxation energy were off by a median factor of 10, and by up to 10⁵. The other 14 were off by a median factor of about 6,000, and by up to 10¹⁰ or more, nearly all too low, as were all 7 at attractive centres.", "barriers": "Missed. The cross-sections' own had a value for only 11, which missed by 0.02 eV on average, or as much as their size. Of the 16 classical barriers on the curves, 8 were under 0.1 eV, and the rest were 0.12 to 2.3 eV. So a high barrier or a small cross-section here doesn't show that the real capture is slow."}, "known_error": "A random sample, of 69 levels of 25 defects, was repeated in HSE06 in a cell about twice as large, at one k-point. In gaps over 2 eV the levels moved by 0.3% of the gap on average, the relaxation energies by 1.5% of their mean and the barriers by 5% of theirs. In narrower gaps those were 1.3%, 7% and 27%, the last mostly in a few cases. Cross-sections typically moved under twofold, but at worst by over 10⁵ (in Ge). By the later, fuller set of those repeats, about one in nine distances between the minima, and one in seven Huang–Rhys factors, moved by 10% or more. Searching 26 crossings in all coordinates changed their barriers by about 20% of their mean, and lowered 5 by over 0.1 eV. In a small cell, VASP's HSE06 repeated 172 sums of the two relaxation energies to 0.3% of their mean in the wider gaps, and to 0.5% in the narrower. In one more it ended in another electronic state, and was 55% higher. A barrier that rests on an extended curve is rough. Searching 61 defects again, with three times the random moves, found a lower state at 7 of their 183 stable charges (4%).", "definitions": "Q is the mass-weighted distance along the straight line from the higher charge's minimum (x = 0) to the lower's (x = 1). A charge's relaxation energy is its energy at the other's structure above its own minimum. Its phonon energy is from the cell's curvature along Q about that minimum, and its Huang–Rhys factor counts the phonons in its relaxation. A barrier on the curves is the least classical energy at which the two states meet, with the carrier at its band's edge. Tunnelling or a crossing off the line can make a real activation energy far lower, and a repulsive centre's field adds to it. Marcus's is (released − λ)²/4λ, for the mean relaxation energy λ, where the two are within twofold. A capture is inverted if it releases more than the final charge's relaxation energy. Light's energies are vertical ones, between the level and that band's edge. They're given where they lie in the gap and both charges keep the carrier on the defect, and don't show that it glows. A width is at half height, for a Gaussian. It takes one vibration along the line for all those in the cell, and so is narrower than they would give wherever soft and stiff ones both take part. A cross-section is for direct capture by many phonons alone, into one final structure, and is the coefficient over √(3kT/m), with the density-of-states mass. It leaves out capture through excited or hydrogen-like states, other vibrations, Auger capture and light, so a real one can be far larger. The carrier is taken to be in its band, though many oxides trap holes by themselves. A host's atom between the sites, with an empty site beside it, has sometimes just swung aside by about 1 Å, with its bonds whole. A small v is a vacancy.", "band_gap_eV": {"HSE06": 3.21, "DD-r²SCAN": 3.69, "HISS": 4.06, "r²SCAN": 2.36}, "level_above_valence_band_eV": {"HSE06": 0.49, "DD-r²SCAN": 0.77, "HISS": 0.85, "r²SCAN": 0.16}, "distance_between_the_minima_u½Å": {"HSE06": 1.91, "DD-r²SCAN": 1.96, "HISS": 2.01, "r²SCAN": 0.81}, "longest_move_of_an_atom_Å": {"HSE06": 0.14, "DD-r²SCAN": 0.14, "HISS": 0.13, "r²SCAN": 0.06}, "part_of_each_relaxation_energy_from_ions_beyond_the_cell_eV": 0.14, "states": [{"charge": 0, "net_spin_μB": 1, "structure_in_HSE06": "One Ca lies on a 4-fold site of Ga, with 4 N at 2.20 to 2.26 Å.", "relaxation_is_a_rough_one_from_an_extended_curve_in": "HSE06, DD-r²SCAN and r²SCAN", "relaxation_energy_eV": {"HSE06": 0.48, "DD-r²SCAN": 0.57, "HISS": 0.69, "r²SCAN": 0.18}, "phonon_energy_meV": {"HSE06": 30, "DD-r²SCAN": 32, "HISS": 34, "r²SCAN": 20}, "Huang_Rhys_factor": {"HSE06": 13.0, "DD-r²SCAN": 15.0, "HISS": 18.0, "r²SCAN": 3.2}}, {"charge": -1, "net_spin_μB": 0, "structure_in_HSE06": "One Ca lies on a 4-fold site of Ga, with 4 N at 2.22 to 2.24 Å.", "relaxation_energy_eV": {"HSE06": 0.63, "DD-r²SCAN": 0.67, "HISS": 0.76, "r²SCAN": 0.22}, "phonon_energy_meV": {"HSE06": 34, "DD-r²SCAN": 35, "HISS": 37, "r²SCAN": 31}, "Huang_Rhys_factor": {"HSE06": 16.0, "DD-r²SCAN": 17.0, "HISS": 18.0, "r²SCAN": 4.0}}], "electron_capture": {"reaction": "Ca_Ga(0) + e⁻ → Ca_Ga(-1)", "centre": "neutral", "energy_released_eV": {"HSE06": 2.72, "DD-r²SCAN": 2.92, "HISS": 3.21, "r²SCAN": 2.21}, "barrier_rests_on_an_extended_curve_in": "r²SCAN", "barrier_on_the_curves_eV": {"r²SCAN": "over 2.5"}, "Marcus's_barrier_eV": {"HSE06": 2.12, "DD-r²SCAN": 2.13, "HISS": 2.13, "r²SCAN": "over 2.5"}, "emitted_light_eV": {"HSE06": 2.09, "DD-r²SCAN": 2.24, "HISS": 2.45, "r²SCAN": 1.99}, "its_width_at_0_K_eV": {"HSE06": 0.41, "DD-r²SCAN": 0.42, "HISS": 0.44, "r²SCAN": 0.3}, "absorbed_light_that_frees_the_carrier_eV": {"HISS": 3.9}, "doubts_on_the_cross_section": "In HSE06 the capture releases over three times its relaxation energy, where one vibration gives far too little, and other routes usually take over. The coupling along the line is very weak, as it is where symmetry forbids it, so other vibrations, or a band just past the edge, may carry the capture.", "direct_multiphonon_cross_section_at_300_K_cm²": {"HSE06": "under 1e-24", "DD-r²SCAN": "under 1e-24", "HISS": "under 1e-24", "r²SCAN": "under 1e-24"}, "in_HSE06": {"coupling_eV_per_u½Å": 0.0019, "coupling_taken_at": "Ca_Ga(0)", "Sommerfeld_factor_at_300_K": 1.0}}, "hole_capture": {"reaction": "Ca_Ga(-1) + h⁺ → Ca_Ga(0)", "centre": "attractive", "energy_released_eV": {"HSE06": 0.49, "DD-r²SCAN": 0.77, "HISS": 0.85, "r²SCAN": 0.16}, "barrier_rests_on_an_extended_curve_in": "HSE06, DD-r²SCAN, HISS and r²SCAN", "barrier_on_the_curves_eV": {"HSE06": 0.0, "DD-r²SCAN": 0.02, "HISS": 0.01, "r²SCAN": 0.0}, "Marcus's_barrier_eV": {"HSE06": 0.0, "DD-r²SCAN": 0.01, "HISS": 0.01, "r²SCAN": 0.0}, "emitted_light_eV": {"HISS": 0.16}, "absorbed_light_that_frees_the_carrier_eV": {"HSE06": 1.12, "DD-r²SCAN": 1.45, "HISS": 1.61, "r²SCAN": 0.38}, "doubts_on_the_cross_section": "A value over 3.2e-14 cm² passes what s-wave scattering allows at 300 K, so it only shows that the capture is very fast.", "direct_multiphonon_cross_section_at_300_K_cm²": {"HSE06": 4.5e-13, "DD-r²SCAN": 2.6e-13, "HISS": 3.3e-13, "r²SCAN": 1.3e-13}, "its_range_among_the_hybrids_in_decades": 0.2, "in_HSE06": {"coupling_eV_per_u½Å": 0.05, "coupling_taken_at": "Ca_Ga(0)", "Sommerfeld_factor_at_300_K": 12.0, "coefficient_at_300_K_cm³_per_s": 4.5e-06, "cross_section_cm²": {"150 K": 9.7e-13, "450 K": 2.7e-13}, "its_activation_energy_near_300_K_eV": -0.03}}, "agreement_between_methods": {"the_level_lies": {"in the gap's lower half": "HSE06, DD-r²SCAN, HISS and r²SCAN"}, "the_lower_barrier_on_the_curves_is": {"the hole's": "HSE06, DD-r²SCAN, HISS and r²SCAN"}, "the_electron's_capture_is": {"inverted": "HSE06, DD-r²SCAN, HISS and r²SCAN"}, "the_hole's_capture_is": {"inverted": "HSE06, DD-r²SCAN and HISS", "not inverted": "r²SCAN"}, "range_of_λ_among_the_hybrids_as_percent_of_its_mean": 27}, "atoms_in_HSE06": {"orbital_that_takes_the_carrier": "By Löwdin's projections at x = 0.5 and one k-point, which can make like atoms differ, it has 59% on N4 (mostly p), 6% on N7 (mostly p) and 6% on N6 (mostly p), and 7% on the half of the atoms that is furthest from the defect.", "bonds_and_near_distances_that_change_most_Å_from_0_to_-1": ["Ga1–N4 1.981 → 1.893", "N4–Ga3 1.958 → 1.884", "N4–Ga2 1.958 → 1.884", "N5–Ca1 3.068 → 3.127", "N4–Ca1 2.263 → 2.217", "Ga1–N5 1.939 → 1.977"], "columns": "atom | place at x = 0, in Å from the defect's middle | move to x = 1, in Å | moments at x = 0 and 1, in μB | Bader charges likewise", "nearest_atoms": ["Ca1 | 0.00 0.00 0.00 | 0.07 0.04 0.05 | 0.06 0.00 | 1.47 1.46", "N1 | 1.87 -0.99 -0.61 | 0.04 -0.02 -0.02 | 0.01 0.00 | -1.74 -1.74", "N2 | 0.07 2.12 -0.61 | 0.00 0.04 -0.02 | 0.01 0.00 | -1.74 -1.74", "N3 | 0.07 0.04 2.23 | 0.01 0.00 0.05 | 0.00 0.00 | -1.74 -1.74", "N4 | -1.88 -1.07 -0.67 | 0.12 0.07 0.04 | 0.66 0.00 | -1.32 -1.74", "N5 | 0.07 0.04 -3.07 | 0.00 0.00 -0.01 | 0.01 0.00 | -1.69 -1.70", "Ga1 | -1.56 -0.90 -2.62 | 0.00 0.00 0.11 | 0.02 0.00 | 1.67 1.68", "Ga2 | -1.55 -2.83 0.13 | -0.01 0.09 -0.04 | 0.02 0.00 | 1.67 1.68", "Ga3 | -3.23 0.09 0.13 | 0.07 -0.06 -0.04 | 0.02 0.00 | 1.67 1.68", "N6 | -3.15 -3.67 -0.55 | 0.00 -0.02 0.01 | 0.05 0.00 | -1.67 -1.69", "N7 | -4.75 -0.89 -0.55 | -0.02 0.01 0.01 | 0.06 0.00 | -1.66 -1.69"]}, "curves_in_HSE06": {"columns": "x | Q in u½Å | the cell's energy in eV above its own minimum, of Ca_Ga(0) | of Ca_Ga(-1). Brackets mark a point that the curve leaves out, as one charge's electrons are changing their state there or before it, and a dash one that wasn't obtained.", "points": ["-2.54 | -4.84 | 2.585 | 5.321", "-1.85 | -3.52 | 1.391 | 3.584", "-1.21 | -2.30 | 0.599 | 2.232", "-0.60 | -1.15 | 0.149 | 1.216", "0.00 | 0.00 | 0.000 | 0.487", "0.25 | 0.48 | 0.025 | 0.277", "0.50 | 0.95 | 0.095 | 0.124", "0.75 | 1.43 | 0.196 | 0.031", "1.00 | 1.91 | (0.293) | 0.000", "1.53 | 2.92 | (0.453) | 0.144", "2.07 | 3.96 | – | 0.605", "2.63 | 5.01 | – | 1.403", "3.21 | 6.11 | – | 2.601"]}, "host_crystal": {"primitive_cell_Å": ["3.1839 0.0000 0.0000", "-1.5920 2.7574 0.0000", "0.0000 0.0000 5.1846"], "supercell_matrix": [[3, -1, 1], [-2, -3, 2], [1, -2, -2]], "nearest_image_Å": 12.6, "means_over_directions_in_r²SCAN": {"optical_permittivity": 5.43, "static_permittivity": 9.95, "mean_longitudinal_optical_phonon_meV": 91}, "masses_of_one_band_and_valley_in_HSE06": {"electron": {"density_of_states": 0.2, "harmonic_mean": 0.2}, "hole": {"density_of_states": 1.4, "harmonic_mean": 0.51}}}, "run_times": ["HSE06 relaxation and search for lower electronic states in our DFT code, 2 runs (156 atoms): 23 to 25 s each on one H200.", "HSE06 relaxation and search for lower electronic states in our DFT code (156 atoms): 22 s on one H100.", "HSE06 in our DFT code: both charges' relaxations, the points of both curves, and the searches for lower electronic states (156 atoms): 146 s on one H200.", "HSE06 relaxation of the perfect supercell, and band edges in the primitive cell, in our DFT code (156 atoms): 19 s on one H200.", "HSE06 electron–phonon couplings with the band edges in our DFT code (156 atoms): 117 s on one H200.", "DD-r²SCAN in our DFT code: both charges' relaxations, the points of both curves, and the searches for lower electronic states (156 atoms): 207 s on one H200.", "DD-r²SCAN relaxation of the perfect supercell, and band edges in the primitive cell, in our DFT code (156 atoms): 17 s on one H200.", "HISS in our DFT code: both charges' relaxations, the points of both curves, and the searches for lower electronic states (156 atoms): 227 s on one H100.", "HISS relaxation of the perfect supercell, and band edges in the primitive cell, in our DFT code (156 atoms): 28 s on one H200.", "r²SCAN in our DFT code: both charges' relaxations, the points of both curves, and the searches for lower electronic states (156 atoms): 382 s on 32 vCPUs (AMD EPYC).", "r²SCAN relaxation of the perfect supercell, and band edges in the primitive cell, in our DFT code (156 atoms): 12 s on one H200."]}